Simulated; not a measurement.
{"formula": "Ba2LuNbO6", "space_group": "Fm-3m", "property": "Seebeck coefficient against doping and temperature", "of": {"carriers": "electrons"}, "method": {"name": "Boltzmann equation at a constant relaxation time, on HSE06's bands with spin–orbit coupling, as our own script fitted them to its levels and r²SCAN's", "program": "The DFT code and BoltzTraP2 26.3.1", "known_error": "In our only tests with gaps over 1 eV in r²SCAN, on three oxides and TiCoSb, whose gaps reach 2.2 eV, it fell short of all 14 measured coefficients, typically by a third."}, "notes": ["BoltzTraP2 interpolated the bands from 105 k-points that symmetry leaves distinct, and misses further points near the edges by about 1 meV.", "Each mass is that of one parabolic band with as many electrons and the same conductivity or Seebeck coefficient.", "While one sign of carrier conducts, the coefficient depends on how the relaxation time changes with energy, and not on its length. The second set of values has scattering in proportion to the density of states, which in doped crystals missed measurements by more, nearly always falling short, and sometimes had the wrong sign.", "Doping only moves the Fermi level in the static crystal's bands, which is crude at 10²¹ per cm³. Phonon drag and polarons are left out, and whether the crystal can be so doped or so heated isn't calculated.", "The remaining notes are on the crystal's structure and ground state.", "In a wide-gap oxide of Ti, V, Nb, Ta, Mo or W, the gap in r²SCAN is typically 0 to 15% below the measured edge of absorption, by our tests."], "caution": "Some of these results are doubtful; see the notes after them.", "values": {"net_doping_per_cm3": [1e+18, 1e+19, 1e+20, 1e+21], "seebeck_coefficient_microvolt_per_K": {"300 K": [-642, -445, -255, -89], "600 K": [-728, -530, -332, -143], "900 K": [-768, -570, -372, -177]}, "seebeck_coefficient_with_scattering_by_density_of_states_microvolt_per_K": {"300 K": [-545, -351, -181, -77], "600 K": [-679, -481, -290, -125], "900 K": [-736, -538, -342, -158]}, "conductivity_over_relaxation_time_1e18_per_ohm_m_s": {"300 K": [0.036, 0.36, 3.6, 35], "600 K": [0.035, 0.35, 3.5, 34], "900 K": [0.034, 0.34, 3.4, 33]}, "fermi_level_above_the_conduction_band_bottom_eV": {"300 K": [-0.11, -0.05, 0.01, 0.12], "600 K": [-0.3, -0.18, -0.06, 0.1], "900 K": [-0.5, -0.32, -0.14, 0.07]}, "conductivity_mass_in_electron_masses": {"300 K": [0.77, 0.77, 0.78, 0.8], "600 K": [0.8, 0.8, 0.8, 0.83], "900 K": [0.83, 0.83, 0.84, 0.86]}, "seebeck_mass_in_electron_masses": {"300 K": [3.2, 3.2, 3.3, 3.2], "600 K": [3.1, 3.1, 3.1, 2.8], "900 K": [2.8, 2.8, 2.8, 2.6]}, "highest_power_factor_over_relaxation_time_1e10_W_per_m_K2_s": {"300 K": 33, "600 K": 71, "900 K": 100}, "doping_at_that_power_factor_per_cm3": {"300 K": 4e+20, "600 K": 8e+20, "900 K": 1e+21}, "seebeck_coefficient_at_that_power_factor_microvolt_per_K": {"300 K": -144, "600 K": -164, "900 K": -177}, "gap_of_these_bands_eV": 4.5}, "structure": {"cell": {"a": 8.386}, "sites": [["Ba", "8c", 0.25, 0.25, 0.25], ["Lu", "4a", 0, 0, 0], ["Nb", "4b", 0.5, 0.5, 0.5], ["O", "24e", 0.2619, 0, 0]], "relaxed_in": "r²SCAN", "starting_structure": "a calculated one from the Materials Project"}, "ground_state": {"method": "r²SCAN", "program": "dft", "energy_above_hull_meV_per_atom": 0, "magnetic_order": "none"}, "notes_on_the_results": {"notes": ["The bands are r²SCAN's, corrected by a fit to HSE06's own levels at 80 k-points. Near the edges the fit misses a point that is left out of it by about 24 meV, on average.", "The bands have a gap of 4.50 eV, against a gap of 3.28 eV in r²SCAN with spin–orbit coupling.", "Within 0.3 eV of their bottom, the conduction bands have minima at Γ (one valley, shared by 2 bands) and at Γ (one valley, 0.09 eV higher). Near the valence band's top the fit misses one of HSE06's own levels by 102 meV.", "The highest power factor is sought among the dopings of 10¹⁷ to 10²¹ per cm³ that give the coefficient the carriers' own sign, and leave the Fermi level within 0.5 eV of the gap. At 900 K it is still rising at one of those limits."]}, "run_times": {"this_property": ["r²SCAN+SOC single point with band energies, 3 runs (10 atoms, 4×4×4 k-mesh): from 7 s (bands at 20 k-points) to 14 s (bands at 36 k-points) on 16 vCPUs (AMD EPYC), summing to 34 s.", "r²SCAN+SOC single point with band energies, 2 runs (10 atoms, 4×4×4 k-mesh): 15 s (bands at 4 k-points) and 17 s (bands at 10 k-points) on 4 vCPUs (AMD EPYC).", "Gaussian-process model of a hybrid's correction to the bands, 5 runs: 1 to 3 s each on 4 vCPUs (Intel Xeon), summing to 9 s.", "HSE06+SOC single point with band energies, 4 runs (10 atoms, 3×3×3 k-mesh, light settings): from 57 s to 83 s (both of those: bands at 18 k-points) on 16 vCPUs (AMD EPYC), summing to 4.3 min.", "BoltzTraP2, band interpolation and Boltzmann transport (10 atoms, 12 bands, 105 irreducible k-points): 6 s on 4 vCPUs (Intel Xeon).", "BoltzTraP2, band interpolation and search for valleys (10 atoms, 12 bands, 105 irreducible k-points): 3 s on 4 vCPUs (Intel Xeon).", "Together these used 81 vCPU-minutes."]}}